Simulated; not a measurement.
{"formula": "FeAgZn6", "space_group": "P4/mmm", "property": "magnetocrystalline anisotropy and orbital moments", "method": {"name": "r²SCAN with spin–orbit coupling, in the projected form, by second variation, summed by tetrahedra", "program": "dft", "known_error": "On 20 ferromagnetic metals in our tests, given their measured structures and orders, it had the measured easy direction for 16 and the anisotropy constant within a factor of two for 10, but another order can reverse its sign. r²SCAN has no unique form for spins that can tilt. On 60 random magnets with small cells, in the DFT code but with smearing, older PAW data and coarser k-meshes, the spin–orbit part in its multicollinear form, which we trust less, differed from the projected form's by a median of 21%, and had the other sign for 6. In the projected form, second variation came within 10% of self-consistent runs for 56 of the 58 of those that had both."}, "notes": ["The anisotropy is for 0 K, and includes the dipolar energy. We haven't tested the orbital moments against measurements.", "An element's sites are numbered as they come in the structure.", "The remaining notes are on the crystal's structure and ground state.", "r²SCAN puts the magnetic metals Cr, Fe and Co too low in energy beside many of their compounds, so one that has been made can seem unstable, most of all where that element is among its competing phases.", "r²SCAN can give a metal moments that are too large, or that the real one lacks, and can choose the wrong order."], "values": {"anisotropy_constant_MJ_per_m3": -0.15, "anisotropy_energy_meV_per_magnetic_atom": -0.1, "easy_plane_at_right_angles_to": "c", "direction_is_clear_of_the_k_point_error": true, "orbital_moments_μB": {"spins along c": {"Fe": 0.058}, "spins along a": {"Fe": 0.058}}}, "structure": {"cell": {"a": 3.826, "c": 7.634}, "sites": [["Fe", "1a", 0, 0, 0], ["Ag", "1b", 0, 0, 0.5], ["Zn", "1c", 0.5, 0.5, 0], ["Zn", "1d", 0.5, 0.5, 0.5], ["Zn", "4i", 0, 0.5, 0.238]], "relaxed_in": "r²SCAN", "starting_structure": "a calculated one from the Alexandria database"}, "ground_state": {"method": "r²SCAN", "program": "dft", "energy_above_hull_meV_per_atom": 36, "magnetic_order": "antiferromagnetic"}, "notes_on_the_results": {"notes": ["In the calculated order, spins are parallel out to 5.41 Å, and opposed in all of the Fe–Fe pairs at 7.63 Å and in none at 7.65 Å. The real crystal's pattern can be another.", "Spin–orbit coupling is added to the collinear state by second variation. In r²SCAN the spin moments within atomic spheres are Fe ±2.61, Zn1 ±0.04 μB.", "The spins lie in the plane at right angles to c. Along c they cost 0.104 meV per magnetic atom more, so K = −0.149 MJ/m³, to within about 0.005 from the k-points and how they are summed.", "In meV per magnetic atom, the energy along a less that along c is made of −0.070 from spin–orbit coupling in second variation with smearing, +0.003 from removing the smearing and −0.037 from the dipolar fields between the atoms (without a sample's shape). Half the change in each element's spin–orbit energy is Fe −0.036, Ag −0.011, Zn −0.023. That splits what two elements cause together equally between them, and would add up to the first part if second order were exact.", "Orbital moments are means over a site's atoms, projected on orthogonalised (Löwdin) atomic orbitals, in second variation, and positive where parallel to the atom's spin.", "The dipolar part is summed over the spin density of the run without spin–orbit coupling. It leaves out each atom's field on itself, taking an atom to be all the points that lie nearest to it.", "In its projected form, r²SCAN sees the spin density only along the direction that is being tested, so a tilt of the spins away from that direction has no exchange field.", "The finest k-mesh has 1,600 points. The directions' energies are summed on it by tetrahedra, which have no smearing but converge more slowly with the k-mesh. The density, the spin and orbital moments and the elements' shares have a Gaussian smearing of 0.1 eV. The PAW data and the cutoff, of 561 eV, are the defaults of the DFT code."]}, "run_times": {"this_property": ["r²SCAN single point (16 atoms, 200 k-points, spin-polarised): 42 s on 4 vCPUs (Intel Xeon).", "NumPy and SciPy, dipolar sum over the spin density: 13 s on 4 vCPUs (Intel Xeon).", "r²SCAN single point with force-theorem magnetic anisotropy, continued from the converged state (16 atoms, 200 k-points, 1,600-point k-mesh for the non-self-consistent bands, spin-polarised): 5.9 min on 4 vCPUs (Intel Xeon).", "Together these used 27 vCPU-minutes."]}}